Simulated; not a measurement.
{"formula": "GeSi3", "space_group": "P-4m2", "property": "point defect", "of": {"defect": "B on Ge's site"}, "method": {"name": "r²SCAN supercell at one k-point, searched from several starting structures in PBEsol, corrected for its size, and set against HSE06's band edges, with the energies of the states that are stable or nearly so from a larger supercell of 96 atoms", "program": "VASP 6.6.1, with our DFT code for the band edges and the permittivity, and pydefect 0.10.1 for the correction", "known_error": "Twenty-four acceptors' levels were 0.26 eV from measured ones on average, and mostly too deep; formation energies were 0.5 eV off for Schottky and Frenkel pairs, nearly all in halides, and a like calculation of neutral oxygen vacancies was 0.8 eV off; those tests had no larger supercell, with which 21 acceptors' error fell from 0.22 to 0.16 eV."}, "notes": ["Charges from +1 to −1 were calculated, in a supercell of 48 atoms whose images lie 10.3 Å apart. There, at one mean-value k-point, away from Γ, VASP relaxed six defect structures with PBEsol, and then, with r²SCAN, the best at each charge that the defect held. A relaxation stops, often at its first step in the second functional, once it is predicted to gain under 4 meV more in the first or 8 meV in the second, and that gain is counted. One that runs out of steps may have up to 50 meV left. The size correction (after Kumagai and Oba) uses a static permittivity of 12.3.", "Only the nearest neighbours are listed, so longer bonds may be left out."], "values": {"host_band_gap_eV": 0.93, "stable_charges": [0, -1], "transition_levels": [{"charges": "0/-1", "above_valence_band_eV": 0.03, "below_conduction_band_eV": 0.9, "kind": "shallow acceptor"}], "formation_energy_with_fermi_level_at_valence_band_top_eV": {"0": 1.1, "-1": 1.12}, "formation_energy_with_fermi_level_in_mid_gap_eV": 0.66, "growth_for_these_energies": {"favours_the_defect": "most", "chemical_potentials_from_elements_at_0_K_eV": {"B": -0.06, "Ge": 0.0}, "in_equilibrium_with": ["the phases into which the crystal would decompose, in its place", "elemental Si", "solid SiB₃ from the Materials Project"]}}, "structure": {"cell": {"a": 3.885, "c": 5.493}, "sites": [["Ge", "1a", 0, 0, 0], ["Si", "1c", 0.5, 0.5, 0.5], ["Si", "2g", 0, 0.5, 0.2549]], "relaxed_in": "r²SCAN", "starting_structure": "an ordered model of a disordered alloy, made by putting other elements into a structure from the Materials Project or the Crystallography Open Database and relaxing it with the learned potential PET-OMat"}, "ground_state": {"method": "r²SCAN", "program": "our DFT code", "energy_above_hull_meV_per_atom": 8, "magnetic_order": "none"}, "notes_on_the_results": {"notes": ["Aligned by the mean electrostatic potential, HSE06's valence-band top lies 0.23 eV below r²SCAN's, and its conduction-band bottom 0.12 eV above r²SCAN's, whose gap is 0.57 eV with the supercell's settings. Unless it is said below, a deep level stays put while those edges move, so its depth changes by that edge's shift.", "With r²SCAN, VASP also relaxed the states that are stable or nearly so in a larger supercell, of 96 atoms whose images lie 13.5 Å apart, and corrected them likewise. That changed their energies by −0.04 eV at −1. The results include those changes, while the structures and any other state's energy are the first cell's. Counting from the valence-band top, the first cell alone gave (0/−1) shallow, about 0.027 eV from the valence-band top by a hydrogen-like model.", "The level (0/−1) is shallow: no deeper state of its hole was found by a search that began in PBEsol, and a hydrogen-like model with a calculated band mass of 0.31 free-electron masses binds it by roughly 0.027 eV.", "At a charge of −1, it has 4 Si at 2.08 Å, where Ge had 4 Si at 2.39 Å.", "These energies put the crystal 8 meV per atom above its competing phases of other formulas, which is within the functional's error, so it is taken as level with them, which narrows the chemical potentials' range or fixes them.", "The remaining notes are on the crystal's structure and ground state.", "At its size, the gap in r²SCAN is typically 20 to 40% too narrow, by our tests, and can be under half the real one."]}, "run_times": {"this_property": ["Our DFT code, r²SCAN single point (4 atoms, 108 k-points): 3 s on 4 vCPUs (AMD EPYC).", "Our DFT code, HSE06 single point with band energies (4 atoms, 245 k-points, bands at 4 k-points): 32 s on 16 vCPUs (AMD EPYC).", "Our DFT code, r²SCAN single point with band energies (4 atoms, 216 k-points, bands at 4 k-points): 5 s on 4 vCPUs (AMD EPYC).", "Our DFT code, r²SCAN DFPT Γ-point phonons, permittivity and Born charges with their ground state (4 atoms, 256 k-points, 1,372-point k-mesh for the density and further k-points of its own for the field's response): 28 s on 4 vCPUs (AMD EPYC).", "pydefect, finite-size charge corrections, 6 runs: 2 s each on 4 vCPUs (AMD EPYC), summing to 12 s.", "Its runs, timed or not, include those on the perfect crystal, and any on an element, but not those behind its hull of competing phases."]}}